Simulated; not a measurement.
{"formula": "C10H6N8", "space_group": "P2_1/c", "property": "refractive index and optical absorption", "method": {"name": "r²SCAN+rVV10 by independent particles, moved to HSE06's gap, without excitons, local fields, phonons or spin–orbit coupling", "program": "dft", "known_error": "In our tests on three crystals of molecules or rare-gas atoms the refractive index was 6 to 9% too high, partly because their relaxed cells are denser than the measured ones."}, "notes": ["Local fields, which are strong in a molecule or a molecular ion, would lower the index most along its bonds, and can halve the birefringence.", "The onsets rest on HSE06's gap, which is too narrow in such crystals, and leave out excitons, which lower a real edge and so take back much of that error, or reverse it. In our two tests, that gap lay 0.3 and 0.4 eV above the measured edge of absorption."], "caution": "The crystal's structure or ground state is in some doubt; see the notes after the results.", "structure": {"cell": {"a": 3.67, "b": 10.077, "c": 13.058, "beta": 96.42}, "sites": [["C", "4e", 0.0778, 0.1058, 0.4522], ["C", "4e", 0.173, 0.2271, 0.3966], ["C", "4e", 0.2144, 0.0492, 0.8897], ["C", "4e", 0.3499, 0.0579, 0.7948], ["C", "4e", 0.3876, 0.1844, 0.7555], ["H", "4e", 0.1741, 0.5462, 0.4259], ["H", "4e", 0.4316, 0.5291, 0.2542], ["H", "4e", 0.4933, 0.2002, 0.6819], ["N", "4e", 0.107, 0.6193, 0.9655], ["N", "4e", 0.1255, 0.1566, 0.9416], ["N", "4e", 0.1864, 0.5112, 0.9168], ["N", "4e", 0.2991, 0.2073, 0.3058]], "relaxed_in": "r²SCAN+rVV10", "starting_structure": "a measured one from the Crystallography Open Database"}, "values": {"refractive_index_at_long_wavelengths": 1.87, "electronic_permittivity": 3.51, "refractive_index_at_589_nm": 1.95, "refractive_index_at_589_nm_by_polarisation": {"at 31° from a": 1.55, "at 25° from c": 2.08, "along b": 2.16}, "birefringence_at_long_wavelengths": 0.542, "birefringence_at_589_nm": 0.606, "abbe_number": null, "onset_of_direct_absorption_at_1_per_μm_eV": 2.78, "onset_above_band_gap_eV": 0.16, "onset_of_direct_absorption_at_10_per_μm_eV": 3.89, "direct_absorption_at_589_nm_per_μm": 0, "efficiency_of_an_ideal_solar_cell_0.5_μm_thick_by_direct_absorption_percent": 5.5}, "ground_state": {"method": "r²SCAN+rVV10", "program": "dft", "energy_above_hull_meV_per_atom": 359, "magnetic_order": "none"}, "notes_on_the_results": {"notes": ["Every transition is moved up by 1.27 eV, which makes the least direct gap 2.63 eV, as in HSE06. That is also its band gap.", "The transition across r²SCAN+rVV10's least direct gap, at Γ, is forbidden or nearly so: its Kane energy 2|p|²/m is under 0.01 eV. The first transition at that point whose mean Kane energy is 1 eV or more lies 1.55 eV higher.", "Some polarisation reaches 1 per μm at 2.74 eV, and at 3.46 eV all of them do, a spread of 0.72 eV. The first polarisation lies at 33° from c and the last at 12° from a, 75° apart. In between, the strongest absorption falls back to 0.63 per μm, at 3.03 eV.", "Up to 10 eV, the mean ε₂, smoothed by 0.1 eV, has 6 peaks, of which the lowest in energy and the most prominent are 0.29 at 2.9 eV, 4.5 at 4.3 eV, 4.0 at 6.2 eV and 5.8 at 7.4 eV.", "The mean index rises by 0.0760 from 656 to 486 nm, for an Abbe number of 12.5, which doesn't count, since the crystal absorbs at or near those wavelengths.", "Sunlight (AM1.5G) offers 4.8 mA/cm² above the band gap of 2.63 eV, of which a film 500 nm thick on a mirror, with no reflection at its front, absorbs 2.6. With only the radiative loss of a perfect absorber with that gap, a film's efficiency would be 5.5%.", "The remaining notes are on the crystal's structure and ground state.", "Its volume ends 6% smaller than in the measured structure from which it began. The calculation leaves out thermal and zero-point expansion.", "In our tests on crystals of molecules, so narrow a gap in r²SCAN+rVV10 was typically 25 to 40% narrower than HSE06's, which may itself be too narrow."]}, "run_times": {"this_property": ["HSE06 single point with band energies (48 atoms, 32 k-points, bands at 5 k-points): 44 s on 32 vCPUs (AMD EPYC).", "r²SCAN+rVV10 single point with independent-particle optics (48 atoms, 40 k-points, 20-point k-mesh for the optics, 203 bands, k·p interpolation between the k-points): 36 s on 16 vCPUs (AMD EPYC).", "r²SCAN+rVV10 single point with independent-particle optics (48 atoms, 40 k-points, 1 k-point for the optics, 58 empty bands): 21 s on 16 vCPUs (AMD EPYC).", "Together these used 39 vCPU-minutes."]}}